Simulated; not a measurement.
{"formula": "La6FeNiIn2", "space_group": "I4mm", "property": "relaxed structure and formation energy", "method": {"name": "r²SCAN", "program": "dft", "known_error": "On alloys and other crystals with few anions or none in our tests, it missed measured formation enthalpies by 0.05 eV per atom and volumes by 1.5% on average. Its competing phases and elements may have used any of our builds. Put on one zero, their energies agreed within 0.13 meV per atom in nine of ten, but about one magnetic run in fifty ended in another state."}, "notes": ["A learned potential took the relaxation's first steps, and DFT finished it. No distortion of lower symmetry was looked for, except any that an order of spins or orbitals brings, so the crystal may be unstable against one.", "The hull is built from a list of measured and predicted phases of these elements, in the same method. Most of those were relaxed by a learned potential and then loosely by DFT, which in a few left the potential's cell as it was.", "In our tests the cohesive energies of 22 transition metals missed by 0.4 eV per atom on average, and a compound carries its elements' errors in proportion.", "The states at the Fermi level are averaged over about 0.1 eV.", "A label such as La1 counts that element's sites, in the structure's order.", "Our list of phases has no other structure of this formula, so none was compared.", "r²SCAN puts the magnetic metals Cr, Fe and Co too low in energy beside many of their compounds, so one that has been made can seem unstable, most of all where that element is among its competing phases. In our tests, the formation energies of CoSb, Co₂P, Zr₂Co, HfCo₂, FeGe, FeSi and Cr₃Si lay about 0.1 to 0.2 eV per atom above measured ones, but those of Pt's alloys with Cr or Fe (CrPt₃, FePt, FePt₃ and Fe₃Pt) lay about as far below."], "structure": {"cell": {"a": 7.527, "c": 10.649}, "sites": [["La", "2a", 0, 0, 0], ["La", "2a", 0, 0, 0.4847], ["La", "8c", 0.2474, 0.2474, 0.2397], ["Fe", "2a", 0, 0, 0.2186], ["Ni", "2a", 0, 0, 0.7421], ["In", "4b", 0, 0.5, 0.4876]], "relaxed_in": "r²SCAN", "before_relaxation": {"source": "a calculated one from the Alexandria database", "space_group": "I4mm", "cell": {"a": 7.567, "c": 10.709}, "sites": [["La", "2a", 0, 0, 0], ["La", "2a", 0, 0, 0.4887], ["La", "8c", 0.2466, 0.2466, 0.2436], ["Fe", "2a", 0, 0, 0.2261], ["Ni", "2a", 0, 0, 0.7454], ["In", "4b", 0, 0.5, 0.4918]]}}, "values": {"formation_energy_eV_per_atom": -0.256, "energy_above_hull_meV_per_atom": 124, "cohesive_energy_eV_per_atom": 4.03, "band_gap_eV": 0.0, "states_at_fermi_level_per_eV_per_atom": 0.96, "unenhanced_sommerfeld_coefficient_mJ_per_K2_per_mol_of_atoms": 2.27, "density_g_per_cm3": 6.48, "volume_Å3_per_atom": 30.16, "magnetic_order": "none", "dimensions_of_bonding": 3, "is_polar": true, "nearest_neighbours_Å": {"La–Fe": 2.33, "La–Ni": 2.69, "La–In": 3.75}, "neighbours": {"La1": "1 Fe at 2.33 Å, 1 Ni at 2.75 Å (Fe–La–Ni 180°), 8 La (4 at 3.67 and 4 at 3.86 Å) and 4 In at 3.77 Å", "La2": "1 Ni at 2.74 Å, 1 Fe at 2.83 Å (Ni–La–Fe 180°), 8 La (4 at 3.71 and 4 at 3.82 Å) and 4 In at 3.76 Å", "La3": "1 Fe at 2.64 Å, 1 Ni at 2.69 Å (Fe–La–Ni 176°), 8 La at 3.67 to 3.86 Å and 4 In (2 at 3.75 and 2 at 3.78 Å)", "Fe": "6 La (1 at 2.33, 4 at 2.64 and 1 at 2.83 Å) [octahedron, uneven bonds, angles 85 to 95°]", "Ni": "6 La (4 at 2.69, 1 at 2.74 and 1 at 2.75 Å) [octahedron]", "In": "12 La at 3.75 to 3.78 Å [cuboctahedron]"}, "lowest_mixture_of_other_formulas": [{"formula": "La8NiIn3", "space_group": "P6_3mc", "share_of_atoms": 0.783, "formation_energy_eV_per_atom": -0.447, "structure_is_by_analogy": true}, {"formula": "Fe", "share_of_atoms": 0.1}, {"formula": "La12Ni6In", "space_group": "Im-3", "share_of_atoms": 0.083, "formation_energy_eV_per_atom": -0.293, "structure_is_by_analogy": true}, {"formula": "La3Ni", "space_group": "Pnma", "share_of_atoms": 0.035, "formation_energy_eV_per_atom": -0.167, "structure_is_from": "the Materials Project"}], "energy_above_that_mixture_meV_per_atom": 124}, "notes_on_the_results": {"notes": ["The formation energy is relative to double hcp La, ferromagnetic bcc Fe, ferromagnetic fcc Ni and tetragonal In.", "No lower state came from starting with parallel or opposed spins."]}, "run_times": {"relaxation_and_ground_state": ["The learned potential PET-OMat, first guess at the structure, which DFT may not use (10 atoms): 7 s on 4 vCPUs (AMD EPYC).", "r²SCAN single point, 27 runs (10 atoms): from 11 s (5×5×5 k-mesh, light settings) to 78 s (5×5×5 k-mesh, spin-polarised, light settings) on 4 vCPUs (AMD EPYC), summing to 20 min.", "r²SCAN single point, 6 runs (spin-polarised, light settings): from 27 s (10 atoms, 5×5×5 k-mesh) to 51 s (20 atoms, 64 k-points) on 16 vCPUs (AMD EPYC), summing to 4.0 min.", "r²SCAN relaxation (10 atoms, 5×5×5 k-mesh, 6 steps): 17 s on 16 vCPUs (AMD EPYC).", "r²SCAN single point with band energies (10 atoms, 144 k-points, bands at 94 k-points): 26 s on 16 vCPUs (AMD EPYC).", "Together these used 2.6 vCPU-hours."]}}